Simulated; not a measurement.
{"formula": "OsOF4", "space_group": "P2_12_12_1", "property": "effective masses", "method": {"name": "r²SCAN+rVV10 without spin–orbit coupling or phonons, as the bare bands' conductivity masses, averaged over each edge's carriers at 300 K", "program": "The DFT code and BoltzTraP2 26.3.1"}, "notes": ["A carrier's mass is the harmonic mean over directions.", "The distance to the next band is the least at one k-point, among the states within 0.1 eV of the edge.", "A density-of-states mass gives the effective density of states at 300 K, and can lie under the conductivity mass where a band isn't parabolic.", "Spin–orbit coupling on its heavy atoms can change the masses markedly.", "Coordinates of k are in the reciprocal axes of the conventional cell.", "The remaining notes are on the crystal's structure and ground state.", "A real form can lie above another if it is made at high pressure or temperature. DFT can also misrank two forms, as r²SCAN puts rutile above anatase, and hcp Co above bcc."], "caution": "Some of these results are doubtful; see the notes after them.", "structure": {"cell": {"a": 5.401, "b": 9.471, "c": 12.445}, "sites": [["Os", "4a", 0.114, 0.2318, 0.2942], ["Os", "4a", 0.1497, 0.4828, 0.988], ["O", "4a", 0.0792, 0.5735, 0.5297], ["O", "4a", 0.1445, 0.819, 0.2282], ["F", "4a", 0.0657, 0.8436, 0.464], ["F", "4a", 0.1094, 0.1022, 0.5488], ["F", "4a", 0.0909, 0.5749, 0.1356], ["F", "4a", 0.1288, 0.1124, 0.1756], ["F", "4a", 0.1365, 0.4021, 0.8519], ["F", "4a", 0.1551, 0.3437, 0.4327], ["F", "4a", 0.1296, 0.869, 0.8573], ["F", "4a", 0.1556, 0.651, 0.7291]], "relaxed_in": "r²SCAN+rVV10", "starting_structure": "a calculated one from the Materials Project"}, "values": {"electron_mass_mₑ": 11, "electron_masses_by_direction_mₑ": {"along a": 4.9, "along c": 22, "along b": 34}, "electron_density_of_states_mass_mₑ": 8.9, "effective_density_of_conduction_states_at_300_K_per_cm3": 6.6e+20, "conduction_bottom_at": "Γ", "distance_to_the_next_conduction_band_eV": 0.0, "hole_mass_mₑ": 13, "hole_masses_by_direction_mₑ": {"along c": 9.4, "along b": 12, "along a": 20}, "hole_density_of_states_mass_mₑ": 9.5, "effective_density_of_valence_states_at_300_K_per_cm3": 7.4e+20, "valence_top_at": "Γ", "distance_to_the_next_valence_band_eV": 0.0}, "ground_state": {"method": "r²SCAN+rVV10", "program": "dft", "energy_above_hull_meV_per_atom": 60, "magnetic_order": "none"}, "notes_on_the_results": {"notes": ["With spin–orbit coupling the conduction bottom is at a point near k = (0, 0.17, 0), so the electrons' masses may differ from these.", "The gap of these bands, 0.95 eV, is well under HSE06's with spin–orbit coupling, 2.55, but HSE06 can overstate the gaps of such compounds, so either may be the nearer.", "The remaining notes are on the crystal's structure and ground state.", "The crystal lies 60 meV per atom above another structure of this formula, one built by analogy with a form of WOF₄, in space group C2/m.", "At its size, the gap in r²SCAN+rVV10 is typically 20 to 40% too narrow, by our tests, and can be under half the real one."], "on_the_method": {"known_error": "We have no test on bands as narrow as its electrons' and holes', whose masses depend strongly on the functional, and whose real carriers often hop as small polarons."}}, "run_times": {"this_property": ["r²SCAN+rVV10 single point with band energies, 5 runs (48 atoms, 40 k-points): from 30 s (bands at 26 k-points) to 6.1 min (bands at 320 k-points) on 16 vCPUs, summing to 13 min.", "BoltzTraP2, band interpolation and Boltzmann transport (48 atoms, 20 bands, 143 irreducible k-points): 6 s on 4 vCPUs (AMD EPYC).", "Together these used 3.4 vCPU-hours."]}}